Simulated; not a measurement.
{"formula": "NdTaO4", "space_group": "C2/c", "property": "phonon spectrum", "method": {"name": "harmonic phonons by finite displacements in r²SCAN", "program": "Our DFT code for the forces and phonopy 4.13 for the interpolation, with our own scripts for the force constants and sums", "known_error": "In our tests of r²SCAN on insulators without moments, the highest optical frequency at Γ, without any longitudinal shift, was typically 1.3% from the measured one (91 crystals) and the entropy at 298 K 1.2% (62), with nine in ten within about 6 and 4%, but one soft polar mode was 30% too low."}, "notes": ["The force constants are from frozen waves at 6 distinct wavevectors, on a superlattice that is at least 10 Å across.", "The LO–TO splitting is from Born charges and ε∞ found by perturbation theory in our DFT code with r²SCAN.", "The optical frequencies at Γ are without the shift of the longitudinal modes.", "The sums over the modes are given whether or not the crystal survives to each temperature, and leave out anharmonicity and thermal expansion.", "The sums also lack the part of the 4f electrons that are held in the core.", "An instability between the calculated wavevectors could be missed, as could a weak one to a uniform strain.", "The Debye temperature is that of a Debye spectrum with the same mean frequency, and can lie far from the usual one, which rests on the sound waves.", "The dispersion's lines are in the reciprocal axes of the conventional cell, and run from Γ up to the wave that doubles the primitive cell. A point with * is interpolated, which is least sure for the lowest branches, and can make a real mode imaginary. At ζ = 0 the longitudinal modes have their shift for that direction.", "Wavevectors q are in the reciprocal axes of the conventional cell. After ≡ comes the shortest equivalent one.", "Our tests of these vibrations against measurement had no crystal with a partly filled 4f shell in the core.", "The values leave out spin–orbit coupling.", "The remaining notes are on the crystal's structure and ground state.", "Nd is calculated as trivalent, with its 4f electrons held in the core, so their moment and levels are left out. Its PAW file is pslibrary's, regenerated with an added f projector that was set by agreement with VASP.", "The gap in r²SCAN is usually too narrow, but the 4f levels that are left out, above all Pr's and Tb's, can really lie inside a wide gap, and make the real one narrower still.", "The ground state's values with spin–orbit coupling are our DFT code's without it, plus the changes that VASP finds in r²SCAN, since our DFT code can't add it with our PAW files that hold 4f electrons in the core."], "structure": {"cell": {"a": 7.175, "b": 11.302, "c": 5.135, "beta": 130.03}, "sites": [["Nd", "4e", 0, 0.1316, 0.25], ["Ta", "4e", 0, 0.5995, 0.25], ["O", "8f", 0.15, 0.294, 0.6602], ["O", "8f", 0.2356, 0.4684, 0.1993]], "relaxed_in": "r²SCAN", "starting_structure": "a measured one from the Crystallography Open Database"}, "values": {"has_imaginary_modes": false, "highest_frequency_cm-1": 831, "optical_frequencies_at_gamma_cm-1": [104, 105, 130, 133, 145, 166, 170, 172, 182, 186, 201, 231, 255, 271, 305, 325, 339, 343, 348, 379, 409, 429, 430, 464, 527, 555, 636, 643, 655, 656, 685, 799, 816], "highest_longitudinal_frequency_at_gamma_cm-1": 831, "frequencies_at_zone_boundary_cm-1": {"q = (1, 0, 0) ≡ (0, 1, 0)": [63, 72, 83, 96, 99, 119, 125, 138, 142, 148, 159, 183, 191, 217, 235, 255, 270, 296, 314, 336, 386, 398, 408, 413, 428, 432, 479, 505, 558, 645, 660, 682, 690, 705, 818, 830], "q = (1/2, 1/2, 0)": [67, 82, 102, 109, 114, 128, 136, 145, 147, 178, 180, 183, 187, 222, 224, 257, 275, 301, 314, 332, 368, 371, 405, 416, 436, 441, 465, 479, 617, 629, 634, 638, 708, 751, 812, 818], "q = (1/2, 1/2, 1/2)": [73, 92, 95, 111, 121, 126, 148, 151, 155, 165, 170, 174, 230, 231, 248, 262, 301, 318, 320, 333, 359, 370, 382, 420, 444, 448, 461, 473, 598, 607, 645, 656, 672, 787, 800, 828], "q = (0, 0, 1/2)": [79, 79, 101, 101, 123, 123, 126, 126, 176, 176, 193, 193, 232, 232, 277, 277, 307, 307, 323, 323, 365, 365, 379, 379, 443, 443, 469, 469, 605, 605, 650, 650, 722, 722, 809, 809], "q = (1, 0, 1/2)": [81, 81, 98, 98, 115, 115, 125, 125, 175, 175, 201, 201, 224, 224, 236, 236, 322, 322, 337, 337, 356, 356, 402, 402, 454, 454, 464, 464, 604, 604, 644, 644, 722, 722, 812, 812]}, "dispersion_cm-1": {"(ζ, 0, 0)": {"ζ = 0": [0, 0, 0, 104, 105, 130, 137, 145, 166, 170, 182, 186, 198, 221, 231, 255, 271, 305, 325, 343, 348, 376, 387, 409, 429, 430, 464, 527, 611, 636, 643, 655, 685, 764, 799, 816], "ζ = 1/2*": [70, 73, 107, 107, 120, 122, 137, 143, 152, 171, 178, 183, 193, 223, 236, 250, 256, 312, 313, 337, 352, 402, 405, 415, 416, 445, 463, 479, 620, 626, 631, 642, 718, 743, 812, 817], "ζ = 1": [63, 72, 83, 96, 99, 119, 125, 138, 142, 148, 159, 183, 191, 217, 235, 255, 270, 296, 314, 336, 386, 398, 408, 413, 428, 432, 479, 505, 558, 645, 660, 682, 690, 705, 818, 830]}, "(0, ζ, 0)": {"ζ = 0": [0, 0, 0, 104, 105, 130, 133, 149, 166, 170, 172, 182, 186, 201, 231, 271, 305, 318, 325, 339, 343, 348, 379, 409, 429, 464, 485, 531, 555, 643, 655, 656, 685, 728, 816, 831], "ζ = 1/2*": [39, 45, 68, 97, 108, 116, 128, 145, 146, 158, 177, 180, 189, 211, 231, 266, 286, 309, 314, 331, 372, 375, 390, 409, 428, 455, 482, 518, 556, 644, 657, 669, 685, 720, 816, 831], "ζ = 1": [63, 72, 83, 96, 99, 119, 125, 138, 142, 148, 159, 183, 191, 217, 235, 255, 270, 296, 314, 336, 386, 398, 408, 413, 428, 432, 479, 505, 558, 645, 660, 682, 690, 705, 818, 830]}, "(0, 0, ζ)": {"ζ = 0": [0, 0, 0, 104, 105, 130, 145, 151, 170, 170, 182, 186, 199, 216, 231, 255, 271, 305, 325, 343, 344, 348, 402, 409, 429, 430, 464, 527, 636, 643, 648, 655, 685, 761, 799, 816], "ζ = 1/4*": [51, 62, 103, 103, 122, 132, 141, 144, 155, 167, 192, 195, 205, 236, 245, 258, 277, 315, 320, 335, 347, 352, 398, 403, 425, 447, 459, 494, 617, 634, 648, 652, 693, 752, 809, 811], "ζ = 1/2": [79, 79, 101, 101, 123, 123, 126, 126, 176, 176, 193, 193, 232, 232, 277, 277, 307, 307, 323, 323, 365, 365, 379, 379, 443, 443, 469, 469, 605, 605, 650, 650, 722, 722, 809, 809]}}, "density_of_states": {"bin_width_cm-1": 50, "percent_of_modes": [1, 7, 15, 12, 8, 5, 10, 6, 9, 6, 0, 2, 7, 5, 2, 1, 6]}, "mean_frequency_cm-1": 353, "mean_frequency_by_element_cm-1": {"Nd": 147, "Ta": 183, "O": 447}, "debye_temperature_of_the_mean_frequency_K": 677, "widest_gap_cm-1": 24, "branch_groups": [{"branches": 28, "range_cm-1": [0, 531], "kinetic_energy_percent": {"O": 59, "Nd": 21, "Ta": 20}}, {"branches": 8, "range_cm-1": [555, 831], "kinetic_energy_percent": {"O": 94}}], "zero_point_energy_meV_per_atom": 65.6, "vibrational_free_energy_meV_per_atom": {"50 K": 65, "100 K": 64, "200 K": 53, "298 K": 36, "600 K": -55, "1000 K": -230}, "vibrational_entropy_J_per_K_mol_atoms": {"50 K": 1.5, "100 K": 5.5, "200 K": 13.8, "298 K": 20.7, "600 K": 35.7, "1000 K": 47.8}, "isochoric_heat_capacity_J_per_K_mol_atoms": {"50 K": 3.4, "100 K": 8.6, "200 K": 15.4, "298 K": 19.1, "600 K": 23.1, "1000 K": 24.2}, "isochoric_specific_heat_at_298_K_J_per_g_K": 0.295, "mean_on_site_force_constant_N_per_m": {"Nd": 221, "Ta": 626, "O": 225}, "rms_displacement_along_one_axis_at_298_K_Å": {"Nd": 0.064, "Ta": 0.06, "O": 0.081}, "rms_displacement_along_one_axis_at_0_K_Å": {"Nd": 0.031, "Ta": 0.028, "O": 0.055}, "rms_displacement_by_axis_at_298_K_Å": {"Nd": {"a": 0.065, "b": 0.063, "c": 0.068}, "Ta": {"a": 0.061, "b": 0.065, "c": 0.056}, "O": {"a": 0.082, "b": 0.079, "c": 0.082}}}, "measured": ["The measured heat capacity is 20.23 J/(K·mol of atoms), at 298 K, by adiabatic calorimetry (Guskov et al., 2019).", "A measured heat capacity is at constant pressure, and so tends to lie above one at constant volume. It also includes any share of the spins and of the conduction electrons.", "Measured: heat capacity 121.4 J/(mol K), or 20.23 J/(K·mol of atoms) (powder, 298.15 K, adiabatic calorimetry).", "Measured: heat capacity 121.4 J/(mol K) (powder, 298.15 K, adiabatic calorimetry)."], "ground_state": {"method": "r²SCAN", "program": "our DFT code", "energy_above_hull_meV_per_atom": 0, "magnetic_order_without_4f_moments": "none"}, "notes_on_the_results": {"notes": ["The zone's boundary is listed only where a wave doubles the cell. The softest mode there has 52% of its kinetic energy on Ta and 41% on Nd, and moves the atoms mostly along a."]}, "run_times": {"this_property": ["Our DFT code, r²SCAN single point, 85 runs: from 15 s (12 atoms, 64 k-points) to 49 s (24 atoms, 32 k-points) on 4 vCPUs, summing to 47 min.", "Our DFT code, r²SCAN DFPT permittivity and Born charges with their ground state (12 atoms, 60 k-points, 96-point k-mesh for the field's response in a reduced basis, 672-point k-mesh for the sum of the electric susceptibility): 1.9 min on 16 vCPUs (AMD EPYC).", "phonopy, phonon spectrum and thermal properties from given force constants (12 atoms): 6 s on 4 vCPUs (AMD EPYC).", "phonopy, phonon density of states from given force constants (12 atoms): 3 s on 4 vCPUs (AMD EPYC).", "phonopy, phonon dispersion from given force constants (12 atoms): 2 s on 4 vCPUs (AMD EPYC).", "Together these used 3.6 vCPU-hours."]}}